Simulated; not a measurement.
{"material": "amorphous Al₉₁Si₉ oxide", "family": "amorphous high-κ oxides", "design": {"base": "Al", "second": "Si", "second_percent": 9, "third": null, "third_percent": 0, "fourth": null, "fourth_percent": 0, "nitrogen": 0}, "nominal_atomic_percent": {"Al": 35.76, "O": 60.71, "Si": 3.54}, "method": "One cell of this glass, which learned potentials quenched from the melt and DFT then relaxed. One cell's values scatter about the glass's. Springs kept the hot anions from pairing. So fast a quench leaves more disorder than a real glass has, and the composition may really crystallise or unmix. VASP then calculated the cells in r²SCAN+rVV10 at one k-point, without spin. A cell counts as relaxed if no force is over 0.15 eV/Å. A learned potential proposes how the ions follow a strain or a field, and directions in which it slides are pinned. That can leave one cell's modulus a fifth too high. The moduli are Voigt's averages, an upper bound. Neighbours are counted within 1.32 times the cation's usual distance to its three nearest anions, and their means are over the cations. The mean bond length averages each kind of bond's median. The formation energy is from the elements' crystals and molecules, whose runs had their own cutoff and k-meshes, with no correction. The electrons' responses are plain r²SCAN's. The spectrum is of independent electrons on a finer mesh, with the empty bands raised by HSE06's shift. Tauc's line is fitted where α is 30,000 to 200,000 per cm, and no gap is given where it ends well below the cells' lowest transitions. The index is at 633 nm, from ε∞ in a finite field, with that spectrum's dispersion.", "check_against_measurements": {"summary": "Against measurements on dense films and bulk glasses of oxides and oxynitrides, this method's mean error, and its root-mean-square error in a change, were: density 1% low and 5% (45 cases); Young's modulus 18% low and 21% (29 cases); index 1% high and 3% (34 cases); dielectric constant κ 3% low and 37% (76 cases); Tauc gap 13% low and 23% (31 cases, and 1 with no value). Over amorphous materials of all sorts, they were 1% high and 2% for 50 bond lengths, and 1% high and 13% for 53 coordination numbers. No formation energy or thermal conductivity was compared.", "properties": {"density": {"bar": "met", "least_change_taken_as_resolved": "12%"}, "Young's modulus": {"bar": "missed, with an error in a change of 21% (23% among films), against a bar of 11% and 64% for predicting no change", "least_change_taken_as_resolved": "26%"}, "refractive index": {"bar": "missed, with an error in a change of 4.1% among films, against a bar of 3.5% and 19% for predicting no change", "least_change_taken_as_resolved": "7%"}, "dielectric constant κ": {"bar": "missed, with an error in a change of 37% (45% among films), against a bar of 15% and 90% for predicting no change", "least_change_taken_as_resolved": "57%"}, "Tauc gap": {"bar": "missed, with an error in a change of 23%, against a bar of 9% and 39% for predicting no change", "least_change_taken_as_resolved": "26%"}, "mean bond length": {"bar": "missed, with an error in a change of 2.7% among films, against a bar of 2% and 22% for predicting no change", "least_change_taken_as_resolved": "4%"}, "mean coordination number": {"bar": "missed, with an error in a change of 13% (15% among films), against a bar of 10% and 69% for predicting no change", "least_change_taken_as_resolved": "17%"}}}, "atoms_in_the_cell": {"Al": 36, "O": 62, "Si": 4}, "density_g_per_cm3": 3.1, "youngs_modulus_gpa": 156.212, "mean_coordination": 4.55, "mean_bond_length_angstrom": 1.796, "formation_energy_ev_per_atom": -3.2, "bulk_modulus_gpa": 119.08, "shear_modulus_gpa": 60.956, "failures": [], "structure_from_the_learned_potential": {"cubic_cell_side_angstrom": 10.372, "positions_angstrom": {"Al": [[1.929, 7.114, 0.294], [3.879, 7.712, 7.76], [1.368, 4.347, 1.691], [5.525, 2.014, 5.386], [4.87, 10.199, 1.658], [0.462, 4.942, 9.056], [6.957, 9.967, 4.119], [8.002, 0.299, 8.74], [8.904, 4.087, 2.273], [9.317, 1.191, 2.706], [6.041, 4.758, 3.957], [8.917, 7.941, 5.341], [5.115, 7.504, 4.925], [0.16, 6.39, 3.821], [6.159, 8.92, 7.864], [6.512, 5.028, 0.984], [2.967, 0.262, 6.507], [1.889, 1.569, 2.216], [0.244, 9.831, 0.455], [3.245, 3.696, 4.206], [8.493, 5.155, 5.222], [3.747, 10.218, 4.045], [6.763, 4.256, 6.948], [3.106, 10.244, 9.445], [0.384, 3.09, 4.515], [9.492, 2.907, 7.549], [5.535, 1.946, 8.613], [3.062, 2.913, 9.745], [7.61, 9.48, 1.196], [7.294, 7.241, 2.814], [4.833, 7.78, 0.355], [8.617, 0.896, 5.7], [1.977, 8.22, 4.866], [9.027, 7.418, 8.103], [3.345, 6.414, 2.977], [9.469, 6.631, 0.822]], "O": [[4.143, 5.942, 7.914], [4.53, 5.958, 4.245], [2.196, 2.838, 0.941], [2.335, 7.527, 8.989], [3.424, 9.587, 7.827], [8.903, 1.196, 7.43], [6.366, 0.629, 0.984], [4.618, 3.694, 9.278], [9.801, 3.568, 9.064], [2.77, 4.701, 2.784], [0.824, 5.798, 7.571], [5.002, 3.279, 4.213], [1.466, 0.129, 9.854], [8.251, 5.114, 0.976], [6.636, 5.051, 8.449], [6.248, 0.293, 8.119], [8.393, 3.789, 6.502], [6.615, 5.293, 5.543], [7.183, 2.065, 9.499], [8.161, 10.183, 2.772], [3.77, 8.387, 4.127], [3.946, 9.399, 0.366], [7.843, 4.183, 3.697], [10.255, 4.842, 4.713], [7.87, 8.792, 8.291], [5.35, 5.956, 0.041], [2.159, 9.993, 5.07], [3.4, 7.072, 1.306], [0.211, 7.908, 4.922], [0.109, 3.24, 2.559], [6.241, 5.862, 2.513], [8.817, 10.152, 10.348], [2.002, 2.421, 3.869], [0.497, 8.051, 0.753], [5.269, 8.142, 6.539], [10.319, 5.665, 2.161], [3.278, 0.509, 2.426], [2.01, 3.738, 8.555], [0.407, 0.543, 1.947], [2.466, 7.578, 6.491], [1.829, 6.941, 3.601], [5.198, 8.056, 9.021], [8.636, 6.725, 3.973], [6.571, 8.158, 4.144], [2.826, 3.992, 5.869], [4.319, 0.775, 5.49], [0.114, 8.349, 7.715], [8.359, 2.316, 1.658], [0.519, 2.935, 6.403], [6.026, 8.562, 1.452], [8.581, 6.699, 6.537], [2.561, 1.702, 7.29], [5.418, 10.352, 3.349], [9.633, 1.64, 4.432], [9.526, 6.385, 9.446], [7.022, 1.215, 5.013], [5.762, 2.77, 6.99], [1.433, 5.376, 0.181], [8.333, 7.815, 1.492], [4.019, 1.412, 9.502], [6.061, 3.356, 1.188], [8.302, 9.563, 5.411]], "Si": [[6.997, 2.13, 0.76], [1.326, 7.305, 7.649], [2.046, 3.187, 7.006], [5.111, 5.227, 8.929]]}}, "structure_relaxed_by_dft": {"cubic_cell_side_angstrom": 10.36, "positions_angstrom": {"Al": [[1.928, 7.112, 0.296], [3.871, 7.707, 7.749], [1.369, 4.342, 1.689], [5.515, 2.004, 5.379], [4.861, 10.19, 1.658], [0.462, 4.93, 9.049], [6.952, 9.956, 4.115], [7.989, 0.308, 8.735], [8.899, 4.085, 2.272], [9.309, 1.191, 2.704], [6.041, 4.744, 3.949], [8.899, 7.93, 5.331], [5.112, 7.482, 4.922], [0.152, 6.388, 3.807], [6.152, 8.912, 7.855], [6.494, 5.014, 0.984], [2.957, 0.265, 6.502], [1.888, 1.575, 2.224], [0.244, 9.829, 0.453], [3.249, 3.723, 4.207], [8.485, 5.156, 5.217], [3.742, 10.195, 4.038], [6.75, 4.256, 6.938], [3.104, 10.228, 9.439], [0.391, 3.088, 4.515], [9.48, 2.906, 7.549], [5.523, 1.946, 8.601], [3.06, 2.898, 9.735], [7.605, 9.469, 1.191], [7.273, 7.245, 2.794], [4.831, 7.768, 0.357], [8.61, 0.896, 5.696], [1.967, 8.204, 4.854], [9.007, 7.405, 8.093], [3.346, 6.423, 2.975], [9.454, 6.616, 0.816]], "O": [[4.134, 5.938, 7.898], [4.518, 5.935, 4.244], [2.202, 2.836, 0.946], [2.33, 7.511, 8.974], [3.411, 9.572, 7.82], [8.893, 1.196, 7.424], [6.36, 0.618, 0.976], [4.611, 3.685, 9.258], [9.789, 3.554, 9.071], [2.765, 4.708, 2.78], [0.823, 5.773, 7.555], [4.998, 3.269, 4.21], [1.464, 0.138, 9.832], [8.233, 5.101, 0.97], [6.633, 5.049, 8.44], [6.239, 0.296, 8.108], [8.382, 3.787, 6.497], [6.606, 5.295, 5.535], [7.178, 2.063, 9.484], [8.151, 10.174, 2.767], [3.768, 8.357, 4.112], [3.94, 9.383, 0.372], [7.836, 4.172, 3.698], [10.247, 4.838, 4.704], [7.861, 8.782, 8.287], [5.341, 5.948, 0.041], [2.16, 9.973, 5.062], [3.401, 7.059, 1.3], [0.205, 7.892, 4.917], [0.116, 3.231, 2.554], [6.23, 5.852, 2.511], [8.812, 10.148, 10.335], [2.014, 2.43, 3.877], [0.499, 8.051, 0.752], [5.262, 8.13, 6.531], [10.291, 5.647, 2.158], [3.27, 0.506, 2.424], [2.004, 3.739, 8.561], [0.412, 0.543, 1.947], [2.463, 7.56, 6.475], [1.816, 6.943, 3.573], [5.192, 8.046, 9.011], [8.62, 6.718, 3.962], [6.565, 8.147, 4.144], [2.826, 4.021, 5.866], [4.319, 0.757, 5.486], [0.109, 8.33, 7.699], [8.353, 2.313, 1.656], [0.522, 2.939, 6.403], [6.026, 8.537, 1.461], [8.573, 6.684, 6.526], [2.593, 1.725, 7.273], [5.412, 10.329, 3.345], [9.619, 1.646, 4.427], [9.516, 6.376, 9.431], [7.014, 1.214, 5.01], [5.752, 2.771, 6.977], [1.421, 5.379, 0.187], [8.328, 7.805, 1.483], [4.024, 1.402, 9.501], [6.043, 3.344, 1.192], [8.295, 9.553, 5.4]], "Si": [[6.988, 2.126, 0.759], [1.323, 7.283, 7.633], [2.05, 3.206, 7.004], [5.101, 5.222, 8.915]]}}, "run_times": ["melt and quench on the learned potential PET-MAD-S 1.6 (with VASP's single points, to correct its pressure), 6 runs (99 to 102 atoms): 5,283 to 7,179 s each on 4 vCPUs (AMD EPYC).", "r²SCAN+rVV10 relaxation in VASP, 6 runs (99 to 102 atoms): 193 to 382 s each on 16 vCPUs (AMD EPYC, Intel Xeon).", "r²SCAN response to a field in VASP, 4 runs (99 to 102 atoms): 445 to 896 s each on 16 vCPUs (AMD EPYC).", "r²SCAN+rVV10 force constants in VASP, 4 runs (99 to 102 atoms): 248 to 572 s each on 16 vCPUs (AMD EPYC).", "r²SCAN+rVV10 elastic constants in VASP, 6 runs (99 to 102 atoms): 466 to 923 s each on 16 vCPUs (AMD EPYC, Intel Xeon).", "HSE06 levels in VASP, 4 runs (99 to 102 atoms): 70 to 307 s each on 16 vCPUs (AMD EPYC, Intel Xeon).", "r²SCAN optical spectrum in VASP, 4 runs (99 to 102 atoms): 223 to 853 s each on 16 vCPUs (AMD EPYC, Intel Xeon)."]}